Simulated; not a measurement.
{"film": "amorphous In–Ga oxide (In:Ga = 2:1)", "defect": "an oxygen vacancy", "method": "Plane-wave PAW DFT in VASP 6.6.1, with the potentials In_d, Ga_d_GW, Zn, O and H, at 450 eV, in a periodic amorphous cell of about 72 metal atoms, made self-consistent at the one k-point (¼, ¼, ¼). Each run begins with a rough one in PBEsol, which in a charged cell gives a BRMIX warning, as it starts from neutral atoms. Every run is a single point at a structure that r²SCAN relaxed in our DFT code, in a cell that a learned potential had quenched. A defect's structure is a minimum from a search about one site. It needn't be the lowest there, nor its charge the stable one. The cell has one defect for about 100 O, and a uniform background cancels any charge. Its O are matched to the perfect film's by the least movement, which also names any vacant site, and a distance from the defect is from the nearest of that site and its H. r²SCAN and LAK are meta-GGAs, and HSE06 is a screened hybrid. A quadrupole coupling, as NMR sees it, is C_Q = eQV_zz/h, where V_zz is the largest principal value in size of the electric field gradient at the nucleus, with the atoms at rest and no spin. η is that tensor's asymmetry, from 0 to 1, and near 1 the sign of C_Q means little. Q is 2.85783 for ²H, −25.58 for ¹⁷O, 772 for ¹¹⁵In, 107 for ⁷¹Ga and 122 for ⁶⁷Zn, in mb (Pyykkö, Mol. Phys. 116, 1328, 2018), the last good to 8%. The cores are frozen, so their polarisation is left out. The atoms described are any H, any hydroxyl's O, the nearest metal to any H on metal and, where electrons are trapped, the nearby metal or pair of metals whose spheres gain most s electrons in r²SCAN. Beside an H, those must also match the metals that hold the electrons in our DFT code. If that leaves no O or no metal, the most changed one is added, which is that within 4 Å whose 1s level the defect moves most, up or down. In, Ga and Zn count as bonded to O within 2.65, 2.35 and 2.5 Å, and to H within 2.45, 2.2 and 2.25, and H to O within 1.3.", "film's_making": "The film is modelled by 8 cubic, periodic and stoichiometric cells of 180 atoms, with no surface and no hydrogen of their own. A learned potential cooled each from a melt, at 10 K/ps from 1,900 to 700 K, at no pressure. r²SCAN relaxed the cells to zero pressure, though a cube keeps a shear stress of about 1 GPa, and aged them: it put a vacancy (neutral, and +2) or a proton at each O, or a hydride beside each metal atom, relaxed, undid that and relaxed again, and kept any form that was over 0.04 eV lower with no O–O or metal–metal bond. A wider search can still find lower ones. A sputtered or ALD film isn't made so, and its structure may differ.", "known_errors": "Against PySCF's r²SCAN with all electrons in 11 small molecules, the gradients at In, Ga and Zn were on average 10 to 12% too small with the usual potentials, and 2 to 4% with semicore ones, which free the next s and p shells. With either they were about 4% too small at O, and 3% too large at H. In four cells of amorphous InGaZnO₄, semicore potentials raised In's by 10%, Ga's by 9% and Zn's by 4%. No value here is corrected for that. In five defects' cells with the usual potentials, a cutoff of 600 eV or four k-points moved an element's in r²SCAN by under 1% on average. No larger cell was tried, and no second code has repeated a film.", "lab_check": "Against seven measured couplings of Zn, Ga and O in crystalline oxides and hydroxides, r²SCAN's median miss was 20%, which misses our bar of 15%, LAK's 20% and HSE06's 18%. r²SCAN's were 20 to 26% too small at three Ga, 43% at the one Zn, and up to 17% too large at three O. With semicore potentials, which we tried afterwards, its median miss was 18%. We found none at In or H, or in a film.", "series": "Quadrupole couplings: oxygen vacancies in amorphous In–Ga oxide (In:Ga = 2:1)", "cell": {"name": "cell 7, site 147", "atoms_with_no_defect": "In48 Ga24 O108", "side_Å": 13.21, "film's_density_g/cm³": 6.44}, "charge": "+2", "metals_about_the_vacant_site_in_the_perfect_film": "In3Ga", "atoms_within_4_Å_of_the_defect_or_described_below,_by_their_numbers_in_this_cell,_xyz_in_Å": "the vacant site: 0.00 0.00 0.00; O 116: 0.25 1.23 -0.86; Ga 55: -1.33 1.15 0.11; In 12: 0.34 -0.58 -1.96; O 146: -1.35 0.10 1.61; In 36: 0.19 -1.41 1.59; O 80: 0.32 -2.30 -0.33; O 133: 1.71 0.11 1.73; O 143: -1.91 -0.58 -1.56; In 10: 2.24 1.27 0.00; O 78: 2.41 -0.22 -1.57; O 120: -0.77 2.73 0.98; O 99: -2.62 1.87 -1.04; O 176: 0.06 0.85 -3.56; O 148: 2.16 -2.53 1.62; Ga 57: -3.09 -1.99 -1.08; Ga 53: 1.84 -3.44 -0.09; O 84: -2.83 -2.61 0.71; O 131: -1.10 -2.09 3.13; Ga 63: -3.06 0.67 -2.38; In 6: 0.72 2.68 -2.86", "about_this_form": ["A wider search in r²SCAN has since found a lower form at this site and charge.", "The film doesn't go back once this defect is undone, so its changes include a lasting rearrangement."], "nuclei": [{"nucleus": "¹⁷O of atom 84", "is": "the most changed O within 4 Å", "neighbours_(and_how_many_O_each_metal_has)": "Ga at 1.91 Å (5 O), In at 2.04 Å (5 O), In at 2.07 Å (5 O)", "from_the_defect_Å": 3.92, "in_the_perfect_film": "Ga at 1.91 Å (5 O), In at 2.06 Å (6 O), In at 2.14 Å (6 O)", "moved_from_there_Å": 0.14, "in_the_perfect_film_in_r²SCAN": {"C_Q_MHz": 4.85, "η": 0.45}, "C_Q_MHz": {"r²SCAN": 5.09, "LAK": 4.67, "HSE06": 5.37}, "η": {"r²SCAN": 0.75, "LAK": 0.8, "HSE06": 0.72}}, {"nucleus": "⁷¹Ga of atom 55", "is": "the most changed metal within 4 Å", "neighbours": "O at 1.83, 1.86, 1.87 and 1.89 Å; nearest metal Ga at 3.07 Å", "from_the_defect_Å": 1.77, "in_the_perfect_film": "O at 1.86, 1.89, 1.89 and 1.89 Å; nearest metal Ga at 3.04 Å", "moved_from_there_Å": 0.45, "in_the_perfect_film_in_r²SCAN": {"C_Q_MHz": -15.4, "η": 0.69}, "C_Q_MHz": {"r²SCAN": -17.5, "LAK": -17.8, "HSE06": -18.3}, "η": {"r²SCAN": 0.81, "LAK": 0.84, "HSE06": 0.79}}], "other_atoms_within_4_Å": {"columns": "the atom (and its neighbours), its distance from the defect in Å, C_Q in MHz in the perfect film in r²SCAN, the same here in r²SCAN, LAK and HSE06, and η here in r²SCAN", "rows": ["O 116 (In3Ga, was In2Ga) 1.52 4.69 -2.44 -2.38 -2.50 0.24", "In 12 (6 O, was 5 O) 2.07 -144 -176 -174 -182 0.65", "O 146 (In2Ga, was In3Ga) 2.10 -4.19 5.50 5.18 5.73 0.75", "In 36 (5 O, was 6 O) 2.14 -351 -174 -171 -186 0.69", "O 80 (In2Ga, was InGa2) 2.35 2.86 3.53 3.34 3.72 0.41", "O 133 (In4) 2.44 1.88 -1.71 -1.58 -1.81 0.82", "O 143 (InGa2) 2.53 5.32 3.80 3.56 4.00 0.46", "In 10 (6 O) 2.58 -188 -73 -73 -78 0.50", "O 78 (In2Ga) 2.89 4.48 -4.76 -4.52 4.96 0.96", "O 120 (Ga3) 3.00 5.41 5.89 5.56 6.08 0.46", "O 99 (InGa2) 3.38 5.68 5.16 4.70 5.46 0.29", "O 176 (In2Ga) 3.66 5.50 5.51 5.05 5.79 0.53", "O 148 (In2Ga2) 3.70 -1.49 -1.39 -1.28 -1.47 0.57", "Ga 57 (5 O) 3.84 22.6 13.8 13.9 14.2 0.67", "Ga 53 (5 O) 3.91 -13.4 7.7 7.9 8.1 0.64", "O 131 (In4, was In3) 3.92 4.28 3.00 2.80 3.18 0.87", "Ga 63 (4 O) 3.93 27.4 27.1 27.2 27.7 0.61", "In 6 (6 O) 3.98 268 -270 -269 -287 0.92"]}, "run_times": ["r²SCAN ground state, with core levels and field gradients, in VASP, 2 runs (179 to 180 atoms): 745 to 828 s each on 16 vCPUs (AMD EPYC).", "LAK ground state, with core levels and field gradients, in VASP (179 atoms): 588 s on 16 vCPUs (AMD EPYC).", "HSE06 ground state, with core levels and field gradients, in VASP (179 atoms): 3,906 s on 16 vCPUs (AMD EPYC)."]}